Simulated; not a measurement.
{"formula": "MgCr2Al10", "space_group": "Cmcm", "property": "magnetic ordering temperature, exchange couplings and magnons", "method": {"name": "r²SCAN linear response, with a classical Monte Carlo", "program": "The DFT code and UppASD 6.0.2"}, "notes": ["The spins are turned slightly, with all the electrons free to relax, and the energy is mapped on E = −Σ J e·e over pairs of unit vectors, so a positive J favours parallel spins.", "The Curie–Weiss temperature is much rougher than an ordering temperature, and can have the wrong sign where couplings compete.", "A coupling's neighbours are the number of such pairs that an atom of its first site has, on average.", "The remaining notes are on the crystal's structure and ground state.", "r²SCAN puts the magnetic metals Cr, Fe and Co too low in energy beside many of their compounds, so one that has been made can seem unstable, most of all where that element is among its competing phases.", "r²SCAN can give a metal moments that are too large, or that the real one lacks, and can choose the wrong order."], "structure": {"cell": {"a": 9.026, "b": 10.418, "c": 9.022}, "sites": [["Mg", "4c", 0, 0.1376, 0.25], ["Cr", "8d", 0.25, 0.25, 0], ["Al", "8e", 0.2318, 0, 0], ["Al", "8f", 0, 0.1458, 0.5982], ["Al", "8f", 0, 0.3745, 0.0372], ["Al", "8g", 0.152, 0.6296, 0.25], ["Al", "8g", 0.2216, 0.3651, 0.25]], "relaxed_in": "r²SCAN", "starting_structure": "a calculated one from the Alexandria database"}, "values": {"curie_temperature_K": 596, "mean_field_temperature_K": 815, "curie_weiss_temperature_K": 815, "model_keeps_the_order": true, "magnon_bandwidth_meV": 328, "spin_wave_stiffness_meV_Å2": 586, "exchange_stiffness_pJ_per_m": 5.7, "mean_spins_with_what_they_induce_μB": {"Cr": 2.56}, "chief_couplings": [{"pair": "Cr–Cr", "distance_Å": 4.51, "neighbours": 4, "J_meV": 34.0}, {"pair": "Cr–Cr", "distance_Å": 5.21, "neighbours": 2, "J_meV": 22.9}, {"pair": "Cr–Cr", "distance_Å": 6.38, "neighbours": 4, "J_meV": 4.3}, {"pair": "Cr–Cr", "distance_Å": 6.89, "neighbours": 2, "J_meV": 7.0}, {"pair": "Cr–Cr", "distance_Å": 6.89, "neighbours": 6, "J_meV": -1.1}, {"pair": "Cr–Cr", "distance_Å": 8.24, "neighbours": 4, "J_meV": 4.4}, {"pair": "Cr–Cr", "distance_Å": 8.24, "neighbours": 4, "J_meV": -1.3}, {"pair": "Cr–Cr", "distance_Å": 10.42, "neighbours": 2, "J_meV": -7.8}, {"pair": "Cr–Cr", "distance_Å": 10.42, "neighbours": 6, "J_meV": 1.4}, {"pair": "Cr–Cr", "distance_Å": 10.42, "neighbours": 2, "J_meV": -1.2}]}, "ground_state": {"method": "r²SCAN", "program": "dft", "energy_above_hull_meV_per_atom": 78, "magnetic_order": "ferromagnetic"}, "notes_on_the_results": {"notes": ["In this calculation it is a metal.", "All of one atom's couplings add up to: Cr +211 meV. The model fades them out between 12 and 24 Å, and each sum is of the faded ones, though the chief couplings are given whole.", "In the model this order is stable against every small turn, so no spiral, canting or other order lies lower.", "The magnons are from linear spin-wave theory without anisotropy. Their stiffness is the geometric mean of three principal values that run from 260 to 940 meV Å². The higher magnons would be broadened by the electrons' spin flips.", "The response is on a k-mesh of 216 points, with a smearing of 0.1 eV.", "A metal's distant couplings converge slowly. In our test on 142 metals of up to 16 atoms, by the force theorem, a k-mesh 1.5 times as fine, with the couplings faded out by 36 Å, changed the mean-field temperature by a median 1%. It changed those stiffnesses and magnon speeds that we would give as values by a median 3%, and one in ten by over 14%, and it reversed the order's stability against small turns in 9 of the metals."]}, "run_times": {"this_property": ["r²SCAN single point (26 atoms, 36 k-points, spin-polarised, light settings): 20 s on 4 vCPUs (Intel Xeon).", "r²SCAN single point with exchange couplings (26 atoms, 216 k-points, spin-polarised): 13 min on 16 vCPUs (Intel Xeon).", "UppASD, classical Heisenberg Monte Carlo temperature scan with the model's ground state and spin waves (4 spins and 1,088 couplings per cell, supercells of some thousands of spins): 4.8 min on 2 vCPUs (AMD EPYC).", "Together these used 3.7 vCPU-hours."]}}